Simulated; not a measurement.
{"formula": "Cd2NpMoO8", "space_group": "Cmmm", "property": "Bader charges", "method": {"name": "r²SCAN+U (U = 1 eV on Np and 2.7 eV on Mo), with Bader's analysis of the density", "program": "our DFT code", "known_error": "In our tests on over 100 crystals, our DFT code's and VASP's mean charges of an element differed by 0.01 e in the median, and by about 0.3 e at most, in perchlorates, where our DFT code's match a calculation with all the electrons."}, "notes": ["Sites are numbered by element in the order of the structure's list, and are given only where an element's atoms differ by 0.05 e or more.", "A Bader charge is not an oxidation state: in a salt it's usually smaller, and in an alloy it also counts how the atoms share the space.", "Our own script averages the atoms' charges, and gives any maximum of the density on a bond between two like atoms of a non-metal or metalloid to those atoms.", "The values leave out spin–orbit coupling.", "The remaining notes are on the crystal's structure and ground state.", "The ground state's moments on neptunium are the spins alone, without the orbital moments that spin–orbit coupling brings. The real moments on neptunium, and their order, may be quite different, or they may vanish.", "With spin–orbit coupling a gap in r²SCAN+U is usually too narrow, so it needn't be nearer the real one than the gap without.", "r²SCAN+U can choose the wrong magnetic order, or give one to a crystal that really has none."], "values": {"mean_charges_e": {"Cd": 1.42, "Np": 2.85, "Mo": 2.9, "O": -1.07}, "charges_of_unlike_sites_e": {"O1": -1.03, "O2": -1.08, "O3": -1.09}, "mean_basin_volumes_Å3": {"Cd": 13.9, "Np": 14.6, "Mo": 8.7, "O": 13.6}}, "structure": {"cell": {"a": 6.864, "b": 7.146, "c": 6.528}, "sites": [["Cd", "4k", 0, 0, 0.2618], ["Np", "2b", 0.5, 0, 0], ["Mo", "2c", 0.5, 0, 0.5], ["O", "4g", 0.2213, 0, 0], ["O", "4h", 0.2307, 0, 0.5], ["O", "8n", 0, 0.3233, 0.2689]], "relaxed_in": "r²SCAN+U (U = 1 eV on Np and 2.7 eV on Mo)", "starting_structure": "a calculated one from the Alexandria database"}, "ground_state": {"method": "r²SCAN+U", "program": "our DFT code", "energy_above_hull_meV_per_atom": 78, "magnetic_order": "antiferromagnetic"}, "run_times": {"this_property": ["Our DFT code, r²SCAN+U single point with Bader charges (24 atoms, 128 k-points, spin-polarised): 38 s on 16 vCPUs (Intel Xeon)."]}}